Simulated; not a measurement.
{"formula": "GdPoCl", "space_group": "P4/nmm", "property": "Mössbauer parameters", "of": {"nucleus": "155Gd"}, "method": {"name": "r²SCAN+rVV10", "program": "dft", "known_error": "In our tests its isomer shifts missed 17 measured ones by 0.02 mm/s on average, of a range of 0.7."}, "notes": ["The parameters are for atoms at rest. Velocities are for the γ ray of 86.5 keV. The coupling is eQVzz, for the ground level's tabulated quadrupole moment Q of +1270 mb (Stone, IAEA, INDC(NDS)-0833, 2021).", "The isomer shift is against a source in SmPd₃, from the density at the nucleus by a straight line that is fitted to the measured shifts of 17 sites. Thirteen of those sites are in closely related silicides, and none is in an oxide. In our tests on three metals, Vzz was 0.4 to 1.6 times the measured one.", "Spin–orbit coupling is left out, which can move the gradients at and beside Gd and Po. In our tests it moved some heavy elements' by next to nothing, and Bi's in Bi₂Se₃ by over half.", "The gradients are those of the magnetic state, whose order, uneven filling of the orbitals or slight distortion can give a site a gradient or an asymmetry that the structure's symmetry forbids.", "The remaining notes are on the crystal's structure and ground state.", "Nearly all the compounds of Po from which the hull is built are copies of like elements' compounds, so a missing competing phase is likelier than usual.", "The ground state's two gaps alone don't show whether spin–orbit coupling has inverted the bands.", "Without spin–orbit coupling, the gap in r²SCAN+rVV10 of a compound of Pb, Bi or Po can be far wider than the real one, as it is in PbTe and Bi₂Te₃.", "With spin–orbit coupling a gap in r²SCAN+rVV10 is usually too narrow, unless the bands are inverted, so it needn't be nearer the real one than the gap without.", "r²SCAN+rVV10 can choose the wrong magnetic order, or give one to a crystal that really has none."], "structure": {"origin_choice": 2, "cell": {"a": 4.434, "c": 8.208}, "sites": [["Gd", "2c", 0.25, 0.25, 0.2311], ["Po", "2c", 0.25, 0.25, 0.6337], ["Cl", "2a", 0.75, 0.25, 0]], "relaxed_in": "r²SCAN+rVV10", "starting_structure": "a guess, made by putting other elements into another crystal's structure, with its cell estimated from like compounds, by learned potentials and a fit to DFT's volumes"}, "values": {"sites": {"Gd": {"isomer_shift_mm_per_s": 0.66, "quadrupole_coupling_mm_per_s": -0.75, "Vzz_1e21_V_per_m2": -1.69, "asymmetry": 0.02, "Vzz_axis": "along c"}}}, "ground_state": {"method": "r²SCAN+rVV10", "program": "dft", "energy_above_hull_meV_per_atom": 0, "magnetic_order": "antiferromagnetic"}, "notes_on_the_results": {"notes": ["No hyperfine field is given, since in our tests at Eu and Gd its contact part was 3 to 8 times the whole measured field."]}, "run_times": {"this_property": ["r²SCAN+rVV10 single point with electric field gradients (12 atoms, 108 k-points, spin-polarised): 42 s on 16 vCPUs (Intel Xeon)."]}}